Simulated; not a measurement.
{"formula": "Te2SeO7", "space_group": "Pmn2_1", "property": "Seebeck coefficient against doping and temperature", "of": {"carriers": "electrons"}, "method": {"name": "Boltzmann equation at a constant relaxation time, on r²SCAN's bands with spin–orbit coupling and without rVV10", "program": "The DFT code and BoltzTraP2 26.3.1", "known_error": "In our only tests with gaps over 1 eV in r²SCAN, on three oxides and TiCoSb, whose gaps reach 2.2 eV, it fell short of all 14 measured coefficients, typically by a third. Our checks add no k-points between the lines that a note describes, so a value can occasionally be off by several times what they show, above all where many bands cross near an edge, as in a supercell."}, "notes": ["Each mass is that of one parabolic band with as many electrons and the same conductivity or Seebeck coefficient.", "The values without an axis are for grains of all orientations side by side.", "While one sign of carrier conducts, the coefficient depends on how the relaxation time changes with energy, and not on its length. The second set of values has scattering in proportion to the density of states, which in doped crystals missed measurements by more, nearly always falling short, and sometimes had the wrong sign.", "The highest power factor is sought among the dopings of 10¹⁷ to 10²¹ per cm³ that give the coefficient the carriers' own sign, and leave the Fermi level within 0.5 eV of the gap.", "Doping only moves the Fermi level in the static crystal's bands, which is crude at 10²¹ per cm³. Phonon drag and polarons are left out, and whether the crystal can be so doped or so heated isn't calculated.", "The remaining notes are on the crystal's structure and ground state.", "The gap in r²SCAN+rVV10 is typically 20 to 30% too narrow, by our tests."], "structure": {"cell": {"a": 8.577, "b": 7.371, "c": 4.768}, "sites": [["Te", "4b", 0.2062, 0.1709, 0], ["Se", "2a", 0, 0.4595, 0.4315], ["O", "2a", 0, 0.103, 0.1293], ["O", "2a", 0, 0.3027, 0.6792], ["O", "2a", 0, 0.6649, 0.5561], ["O", "4b", 0.1588, 0.431, 0.2363], ["O", "4b", 0.2147, 0.9165, 0.8469]], "relaxed_in": "r²SCAN+rVV10", "starting_structure": "a calculated one from the Open Quantum Materials Database"}, "values": {"net_doping_per_cm3": [1e+18, 1e+19, 1e+20, 1e+21], "seebeck_coefficient_microvolt_per_K": {"300 K": [-656, -458, -266, -102], "600 K": [-742, -543, -346, -156], "900 K": [-776, -578, -380, -183]}, "seebeck_coefficient_with_scattering_by_density_of_states_microvolt_per_K": {"300 K": [-582, -384, -195, -64], "600 K": [-687, -489, -294, -120], "900 K": [-740, -541, -344, -156]}, "seebeck_coefficient_by_axis_microvolt_per_K": {"a": {"300 K": [-648, -450, -258, -98], "600 K": [-735, -536, -339, -151], "900 K": [-770, -571, -373, -176]}, "b": {"300 K": [-678, -480, -287, -112], "600 K": [-757, -558, -361, -167], "900 K": [-789, -591, -392, -194]}, "c": {"300 K": [null, null, null, -96], "600 K": [-733, -535, -338, -149], "900 K": [-769, -571, -373, -176]}}, "conductivity_over_relaxation_time_1e18_per_ohm_m_s": {"300 K": [0.016, 0.16, 1.6, 13], "600 K": [0.013, 0.13, 1.3, 11], "900 K": [0.01, 0.1, 1.0, 9.5]}, "conductivity_over_relaxation_time_by_axis_1e18_per_ohm_m_s": {"a": {"300 K": [0.024, 0.24, 2.3, 18], "600 K": [0.018, 0.18, 1.7, 15], "900 K": [0.014, 0.14, 1.4, 13]}, "b": {"300 K": [0.013, 0.13, 1.4, 13], "600 K": [0.012, 0.12, 1.2, 12], "900 K": [0.011, 0.11, 1.1, 10]}, "c": {"300 K": [null, null, null, 8.3], "600 K": [0.008, 0.08, 0.79, 6.8], "900 K": [0.0063, 0.063, 0.63, 5.6]}}, "fermi_level_above_the_conduction_band_bottom_eV": {"300 K": [-0.13, -0.07, -0.01, 0.09], "600 K": [-0.32, -0.21, -0.08, 0.06], "900 K": [-0.54, -0.36, -0.18, 0.02]}, "conductivity_mass_in_electron_masses": {"300 K": [1.8, 1.8, 1.8, 2.1], "600 K": [2.2, 2.2, 2.2, 2.5], "900 K": [2.7, 2.7, 2.7, 3.0]}, "seebeck_mass_in_electron_masses": {"300 K": [3.5, 3.5, 3.6, 3.7], "600 K": [3.4, 3.4, 3.4, 3.2], "900 K": [3.0, 3.0, 3.0, 2.8]}, "highest_power_factor_over_relaxation_time_1e10_W_per_m_K2_s": {"300 K": 16, "600 K": 28, "900 K": 32}, "doping_at_that_power_factor_per_cm3": {"300 K": 5e+20, "600 K": 8e+20, "900 K": 9e+20}, "seebeck_coefficient_at_that_power_factor_microvolt_per_K": {"300 K": -147, "600 K": -178, "900 K": -189}, "gap_of_these_bands_eV": 3.61}, "ground_state": {"method": "r²SCAN+rVV10", "program": "dft", "energy_above_hull_meV_per_atom": 37, "magnetic_order": "none"}, "notes_on_the_results": {"notes": ["The bands have a gap of 3.61 eV, against a gap of 3.67 eV without spin–orbit coupling.", "Within 0.3 eV of their bottom, the conduction bands have minima at the zone-boundary point k = (0, 0.5, 0.5) (one valley, shared by 2 bands), at the zone-boundary point k = (0.5, 0.5, 0) (one valley, 0.03 eV higher) and at a point near k = (0.08, 0.48, 0.04) (one valley, in one spin–orbit branch, 0.20 eV higher). Here k is in the reciprocal axes of the conventional cell. Valleys with a barrier of under 15 meV between them count as one. Where the coupling parts the spins, a valley that is named for a point may lie beside it. Where two bands cross, the interpolation can make the crossing look like a valley.", "The sums count the calculated bands' states within 1.2 eV of the band edges, with BoltzTraP2's limit on the Fermi function's argument (fd._FD_XMAX) set to 60. For the second set, our script finds the mean squared velocity at each energy in bins of 0.005 meV, on up to eight randomly shifted k-meshes.", "BoltzTraP2 interpolated the bands from 517 k-points that symmetry leaves distinct, and misses further points near the edges by about 1 meV. The crystal's lattice planes lie up to 8.6 Å apart, so each k-point near a band edge was put on a line of 12 across the zone, at right angles to those planes. As a check, the sums were repeated with lines of half as many, and with a Fourier series that is smoother from one line to the next, each time with other random shifts. That changes the given tables of Seebeck coefficients and conductivities by 4% or less, with a coefficient's size taken as at least 86 μV/K and at most 500. Any that it changes by over 5%, or doesn't give, is null, as is an axis's coefficient wherever its conductivity is. So is any mass or power factor that rests on one, or itself changes by over 10%, or whose best doping isn't settled."]}, "run_times": {"this_property": ["r²SCAN single point, 2 runs (20 atoms): 11 s (45 k-points) and 34 s (144 k-points) on 4 vCPUs (Intel Xeon).", "r²SCAN single point with band energies, 2 runs (20 atoms, 45 k-points): 14 s (bands at 47 k-points) and 17 s (bands at 64 k-points) on 16 vCPUs (AMD EPYC).", "r²SCAN single point with band energies (20 atoms, 45 k-points, bands at 10 k-points): 23 s on 4 vCPUs (AMD EPYC).", "r²SCAN+SOC single point with band energies, 3 runs (20 atoms, 45 k-points): from 26 s (bands at 23 k-points) to 94 s (bands at 145 k-points) on 16 vCPUs (AMD EPYC), summing to 2.8 min.", "r²SCAN+SOC single point with band energies, 2 runs (20 atoms, 45 k-points): 2.5 min (bands at 180 k-points) and 6.3 min (bands at 179 k-points) on 16 vCPUs (Intel Xeon).", "BoltzTraP2, band interpolation and Boltzmann transport, 3 runs (20 atoms, 22 bands): from 21 s to 23 s (both of those: 517 irreducible k-points) on 4 vCPUs (AMD EPYC), summing to 67 s.", "BoltzTraP2, band interpolation and search for valleys (20 atoms, 22 bands, 164 irreducible k-points): 3 s on 4 vCPUs (AMD EPYC).", "Together these used 3.4 vCPU-hours."]}}